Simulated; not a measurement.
{"formula": "Sr2O(CN2)", "space_group": "R-3m", "property": "point defect", "of": {"defect": "interstitial Sr"}, "method": {"name": "DD-RSH-CAM supercell at one k-point, with the atoms held where r²SCAN left them after a search in PBEsol, and corrected for its size", "program": "VASP 6.6.1, with our DFT code for the band gap and the permittivities, and pydefect 0.10.1 for the correction"}, "notes": ["Charges from +2 to −4 were calculated, in a supercell of 48 atoms whose images lie 9.9 Å apart. There, at one mean-value k-point, away from Γ, VASP relaxed 15 defect structures with PBEsol, and then, with r²SCAN, the best at each charge that the defect held. A relaxation stops, often at its first step in the second functional, once it is predicted to gain under 4 meV more in the first or 8 meV in the second, and that gain is counted. One that runs out of steps may have up to 50 meV left. The size correction (after Kumagai and Oba) uses a static permittivity of 10.6 to 11.8 by axis.", "Only its likeliest places were calculated, so a lower one may have been missed. Only the nearest neighbours are listed, so longer bonds may be left out.", "In our tests on nine oxides of Zn, Cd or main-group metals, DD-RSH-CAM's gap was always wider than the measured one, by 0.7 eV on average. So this gap may be too wide, and levels may lie nearer one edge or both than is given.", "The remaining notes are on the crystal's structure and ground state.", "The gap in r²SCAN is typically 20 to 30% too narrow, by our tests."], "caution": "Some of these results are doubtful; see the notes after them.", "values": {"host_band_gap_eV": 6.39, "stable_charges": [2, 1, 0], "further_charges_may_be_stable": true, "transition_levels": [{"charges": "+2/+1", "above_valence_band_eV": 4.01, "below_conduction_band_eV": 2.38}, {"charges": "+1/0", "above_valence_band_eV": 4.64, "below_conduction_band_eV": 1.75}]}, "structure": {"cell": {"a": 3.806, "c": 24.217}, "sites": [["Sr", "6c", 0, 0, 0.2268], ["C", "3a", 0, 0, 0], ["O", "3b", 0, 0, 0.5], ["N", "6c", 0, 0, 0.0507]], "relaxed_in": "r²SCAN", "starting_structure": "a calculated one, made by putting other elements into a structure from the Materials Project or the Crystallography Open Database and relaxing it with the learned potential PET-OMat"}, "ground_state": {"method": "r²SCAN", "program": "our DFT code", "energy_above_hull_meV_per_atom": 27, "magnetic_order": "none"}, "notes_on_the_results": {"notes": ["VASP then ran DD-RSH-CAM on seven of the defect's structures and on the perfect cell, with the atoms held. Those are the states that were stable in r²SCAN or might become so, and the hybrid hasn't tested any other charge. The valence-band top is the perfect cell's highest level, moved by r²SCAN's step from its k-point to the true top, and the gap of 6.4 eV is DD-RSH-CAM's by our DFT code. DD-RSH-CAM's share of exact exchange falls from 100% at short range to 31% at long range, which is the inverse of the crystal's electronic permittivity, and is half way between at 0.4 Å.", "The study in r²SCAN has these doubts. A charge more negative than 0 would be unusual for this defect, and isn't counted. Whether a charge more negative than 0 is stable isn't known, since that turns on an energy that this method can't give. The hybrid ran only on its structures, so a level beside a charge of −1 isn't settled here either.", "As the Fermi level rises through the gap, the defect's charge seems to go from +2 to +1, then 0, then −1, then −2. (+2/+1) lies 4.01 eV above the valence-band top and 2.38 eV below the conduction-band bottom. (+1/0) lies 4.64 eV above the valence-band top and 1.75 eV below the conduction-band bottom. (0/−1) isn't settled, and came out 5.52 eV above the valence-band top and 0.87 eV below the conduction-band bottom. (−1/−2) isn't settled, and came out 5.56 eV above the valence-band top and 0.83 eV below the conduction-band bottom.", "Counting from the valence-band top, the study from r²SCAN's energies, in HSE06's gap of 4.9 eV, has (+2/+1) at 2.85 eV; (+1/0) at 3.41 eV; (0/−1) at 4.36 eV; (−1/−2) at 4.40 eV. That puts (+2/+1) 2.07 eV, (+1/0) 1.51 eV, (0/−1) 0.56 eV and (−1/−2) 0.51 eV below HSE06's conduction-band bottom. Not all of that study's levels are settled.", "At a charge of +2, it has 3 C at 2.47 Å, 6 N at 2.53 to 2.67 Å and 4 Sr at 3.13 to 3.44 Å. At a charge of +1, with one unpaired electron and 32% of the atoms' spin on one Sr, it has 3 C at 2.49 Å, 6 N at 2.59 to 2.62 Å and 4 Sr at 3.06 to 3.46 Å. At a charge of 0, it has 6 N at 2.36 to 2.68 Å and 3 C at 2.51 to 2.58 Å. At a charge of −1, with one unpaired electron and 75% of the atoms' spin on one C and two N, it has 6 N at 2.42 to 2.71 Å and 3 C at 2.53 to 2.67 Å. At a charge of −2, it has 6 N at 2.42 to 2.70 Å and 3 C at 2.52 to 2.70 Å.", "At a charge of −1, DD-RSH-CAM leaves a force of 1.4 eV/Å, net of any in the perfect cell, on an atom, so that state might gain up to some tenths of an eV by relaxing.", "At a charge of −1 or −2 the defect has more electrons than its kind usually holds. The extra electrons may be trapped on the host's atoms beside it, and no run shows whether they would be lower if trapped far away."], "on_the_method": {"known_error": "This sort of defect wasn't checked systematically, but donors' levels deeper than 0.1 eV were 0.4 eV from measured ones on average, and anion vacancies' 0.2 eV."}}, "run_times": {"this_property": ["Our DFT code, r²SCAN DFPT permittivity and Born charges with their ground state (6 atoms, 100 k-points, further k-points of its own for the field's response): 15 s on 4 vCPUs (AMD EPYC).", "Our DFT code, RPA@r²SCAN dielectric matrix at one q-point with its ground state (6 atoms, 4 k-points, 909 empty bands, 150 eV screening cutoff): 6 s on 16 vCPUs (Intel Xeon).", "Our DFT code, DD-RSH-CAM single point (6 atoms, 50 k-points): 12 s on 16 vCPUs (Intel Xeon).", "Our DFT code, DD-RSH-CAM's screened stand-in single point with band energies (6 atoms, 50 k-points, bands at 2 k-points): 12 s on 16 vCPUs (AMD EPYC).", "Our DFT code, r²SCAN single point (6 atoms, 100 k-points): 4 s on 4 vCPUs (AMD EPYC).", "Our DFT code, HSE06 single point with band energies (6 atoms, 50 k-points, bands at 2 k-points): 16 s on 16 vCPUs (AMD EPYC).", "Our DFT code, r²SCAN single point with band energies (6 atoms, 256 k-points, bands at 4 k-points): 6 s on 4 vCPUs (AMD EPYC).", "Our DFT code, r²SCAN DFPT Γ-point phonons, permittivity and Born charges with their ground state (6 atoms, 100 k-points, further k-points of its own for the field's response): 22 s on 4 vCPUs (AMD EPYC).", "pydefect, finite-size charge corrections, 25 runs: 2 to 3 s each on 4 vCPUs, summing to 60 s.", "Its runs, timed or not, include those on the perfect crystal, and the semilocal search for the defect's structures."]}}